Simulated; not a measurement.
{"formula": "Cu2CdGeTe4", "space_group": "I-42m", "property": "infrared spectrum", "method": {"name": "r²SCAN+rVV10, from the harmonic vibrations at Γ and the Born charges, with the response to a field in r²SCAN", "program": "dft", "known_error": "In our tests of r²SCAN on 200 measured infrared and Raman lines of 41 crystals, half of the frequencies were within 1.6% and nine in ten within 7%, soft ones worst, but no intensity was compared with a measurement."}, "notes": ["By symmetry, the optical modes are 2A1 + 2B1, seen in Raman spectra alone; 4B2 + 6E, seen in both Raman and infrared spectra; and A2, seen in neither.", "The lines are at their harmonic, transverse frequencies. Stability away from Γ wasn't calculated. Only some are described one by one, mostly the strongest. Intensities are areas, averaged over directions and for a mole of the formula as it's written. A relative one has the largest as 100. Brackets give the direction of the field that is absorbed. Only the main shares of the kinetic energy are given. A line with no motion named may still stretch bonds.", "The remaining notes are on the crystal's structure and ground state.", "r²SCAN+rVV10 puts Cu's and Ag's filled d levels too high, so such a compound's gap is typically 0.6 to 1.1 eV too narrow, and can close.", "With spin–orbit coupling a gap in r²SCAN+rVV10 is usually too narrow, so it needn't be nearer the real one than the gap without."], "caution": "Some of these results are doubtful; see the notes after them.", "values": {"infrared_active_lines": 10, "strongest_line_cm-1": null}, "structure": {"cell": {"a": 6.151, "c": 11.918}, "sites": [["Cu", "4d", 0, 0.5, 0.25], ["Cd", "2a", 0, 0, 0], ["Ge", "2b", 0, 0, 0.5], ["Te", "8i", 0.2359, 0.2359, 0.3622]], "relaxed_in": "r²SCAN+rVV10", "starting_structure": "a calculated one from the Materials Project"}, "ground_state": {"method": "r²SCAN+rVV10", "program": "dft", "energy_above_hull_meV_per_atom": 13, "magnetic_order": "none"}, "notes_on_the_results": {"notes": ["In r²SCAN+rVV10 the least direct gap is only 0.20 eV, which is too small for us to rely on the response to a field. The response to a field didn't converge with the k-points. The DFT code puts the error of ε∞ at 14. So the spectrum's numbers are only as calculated, and none but the number of lines counts as a value.", "Of the other modes, the infrared spectrum allows those at 65, 74 and 142 cm⁻¹, and forbids those at 64, 131, 136, 143 and 172 cm⁻¹.", "The Born charges, as means over directions and each element's atoms, are 0.79 for Cu, 2.42 for Cd, 2.17 for Ge and −1.54 for Te.", "Spin–orbit coupling closes the gap in r²SCAN+rVV10, so these values, which leave it out, may be far off."]}, "run_times": {"this_property": ["r²SCAN+rVV10 finite-difference Γ-point phonons with their ground state (8 atoms, 200 k-points): 6.1 min on 16 vCPUs (Intel Xeon).", "r²SCAN DFPT permittivity and Born charges with their ground state (8 atoms, 200 k-points, 800-point k-mesh for the field's response in a reduced basis): 5.7 min on 16 vCPUs (Intel Xeon).", "r²SCAN DFPT permittivity and Born charges with their ground state (8 atoms, 800 k-points, 1,920-point k-mesh for the field's response in a reduced basis): 8.9 min on 32 vCPUs (AMD EPYC).", "Together these used 7.9 vCPU-hours."]}}